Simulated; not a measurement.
{"formula": "CrSbSe", "space_group": "P2_13", "property": "orbital make-up of the electronic states", "method": {"name": "r²SCAN, with Löwdin's projections of the states", "program": "our DFT code", "known_error": "In our tests on 61 crystals, our DFT code and VASP agreed within 0.05 eV on a centre and 1 point on a share nine times in ten, but another choice of orbitals often changes a share by 10 to 60% of itself, and typically moves a centre by 0.1 eV, or by 0.3 for an early metal's d and 0.7 for a metal's p."}, "notes": ["Our DFT code projects the states on free atoms' orbitals, made orthogonal by Löwdin's method, and our own script averages over energy, so counts and shares are approximate.", "A shell's centre is the mean energy of the middle 80% of its filled states, over all its element's atoms, and its marks are the means around their 10% and 90% points. Its count includes its share of the bonds, so a formally empty shell has one too.", "Energies are from the valence-band top, and states are counted down to −17 eV. A shell may have gaps between its marks, so its centre is a mean and needn't be a level. Weight in a distant band can pull a mark far out, and the centre too.", "The shares of the highest filled and the lowest empty state are means over any states that are degenerate with them. Those within 0.3 eV can differ, since a flatter band nearby can outweigh that state.", "The rest of the states lies in shells that aren't named, such as most elements' outer s, or in no orbital, as between the atoms. Most metals' empty p shells aren't projected on, so their neighbours' counts and shares take in part of that weight.", "These states are calculated without spin–orbit coupling, which would split Sb 5p and Se 4p.", "The remaining notes are on the crystal's structure and ground state.", "r²SCAN can choose the wrong magnetic order, or give one to a crystal that really has none."], "caution": "The crystal's structure or ground state is in some doubt; see the notes after the results.", "values": {"filled_shells": {"Cr 3d": {"electrons_per_atom": 4.8, "centre_eV": -1.74, "lower_mark_eV": -4.0, "upper_mark_eV": -0.8}, "Sb 5s": {"electrons_per_atom": 1.7, "centre_eV": -8.67, "lower_mark_eV": -10.2, "upper_mark_eV": -4.9}, "Sb 5p": {"electrons_per_atom": 3.3, "centre_eV": -2.22, "lower_mark_eV": -5.9, "upper_mark_eV": -0.4}, "Se 4p": {"electrons_per_atom": 4.6, "centre_eV": -3.42, "lower_mark_eV": -5.7, "upper_mark_eV": -1.2}}, "shares_within_0.3_eV_of_the_valence_band_top_percent": {"Sb 5p": 56, "Cr 3d": 21, "Se 4p": 18, "the rest": 4}, "shares_within_0.3_eV_of_the_conduction_band_bottom_percent": {"Cr 3d": 62, "Se 4p": 12, "Sb 5p": 11, "Sb 5s": 9, "the rest": 8}, "shares_of_the_highest_filled_state_percent": {"Sb 5p": 59, "Se 4p": 22, "Cr 3d": 14, "the rest": 4}, "shares_of_the_lowest_empty_state_percent": {"Cr 3d": 69, "Sb 5s": 9, "Se 4p": 7, "Sb 5p": 7, "the rest": 8}, "other_spins_edge_below_the_valence_band_top_eV": 0.12, "other_spins_edge_above_the_conduction_band_bottom_eV": 0.57, "top_and_bottom_have_opposite_spins": true}, "structure": {"cell": {"a": 6.403}, "sites": [["Cr", "4a", 0.2627, 0.2627, 0.2627], ["Sb", "4a", 0.6282, 0.6282, 0.6282], ["Se", "4a", 0.866, 0.866, 0.866]], "relaxed_in": "r²SCAN", "starting_structure": "a calculated one from the Alexandria database"}, "ground_state": {"method": "r²SCAN", "program": "our DFT code", "energy_above_hull_meV_per_atom": 95, "magnetic_order": "ferromagnetic"}, "notes_on_the_results": {"notes": ["The remaining notes are on the crystal's structure and ground state.", "Without a U, the gap in r²SCAN of a compound with moments on an open d shell can be several times too narrow."]}, "run_times": {"this_property": ["Our DFT code, r²SCAN single point with density of states (12 atoms, 5×5×5 k-mesh, 9×9×9 k-mesh for the density of states, spin-polarised): 30 s on 16 vCPUs (AMD EPYC)."]}}